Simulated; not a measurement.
{"formula": "SiP2O7", "space_group": "P2_1/c", "property": "orbital make-up of the electronic states", "method": {"name": "r²SCAN, with Löwdin's projections of the states", "program": "our DFT code", "known_error": "In our tests on 61 crystals, our DFT code and VASP agreed within 0.05 eV on a centre and 1 point on a share nine times in ten, but another choice of orbitals often changes a share by 10 to 60% of itself, and typically moves a centre by 0.1 eV, or by 0.3 for an early metal's d and 0.7 for a metal's p."}, "notes": ["Our DFT code projects the states on free atoms' orbitals, made orthogonal by Löwdin's method, and our own script averages over energy, so counts and shares are approximate.", "A shell's centre is the mean energy of the middle 80% of its filled states, over all its element's atoms, and its marks are the means around their 10% and 90% points. Its count includes its share of the bonds, so a formally empty shell has one too.", "What a shell has below the lowest energy that is counted, as in the 2s bands of N, O and F, is left out, so its count can be short.", "Energies are from the valence-band top, and states are counted down to −12 eV. A shell may have gaps between its marks, so its centre is a mean and needn't be a level. Weight in a distant band can pull a mark far out, and the centre too.", "The shares of the highest filled and the lowest empty state are means over any states that are degenerate with them. Those within 0.3 eV can differ, since a flatter band nearby can outweigh that state.", "The remaining notes are on the crystal's structure and ground state.", "The gap in r²SCAN is typically 20 to 30% too narrow, by our tests."], "caution": "Some of these results are doubtful; see the notes after them.", "values": {"filled_shells": {"Si 3p": {"electrons_per_atom": 1.0, "centre_eV": -7.13, "lower_mark_eV": -9.3, "upper_mark_eV": -4.1}, "P 3p": {"electrons_per_atom": 1.1, "centre_eV": -5.99, "lower_mark_eV": -9.3, "upper_mark_eV": -2.3}, "O 2p": {"electrons_per_atom": 5.1, "centre_eV": -3.24, "lower_mark_eV": -8.1, "upper_mark_eV": -0.6}}, "shares_within_0.3_eV_of_the_valence_band_top_percent": {"O 2p": 98, "P 3p": 1, "the rest": 2}, "shares_within_0.3_eV_of_the_conduction_band_bottom_percent": {"O 2p": 7, "P 3p": 2, "Si 3p": 2, "the rest": 89}, "shares_of_the_highest_filled_state_percent": {"O 2p": 99, "the rest": 1}, "shares_of_the_lowest_empty_state_percent": {"O 2p": 6, "P 3p": 1, "the rest": 93}}, "structure": {"cell": {"a": 4.729, "b": 12.032, "c": 9.079, "beta": 122.56}, "sites": [["Si", "4e", 0.068, 0.1494, 0.3467], ["P", "4e", 0.3308, 0.6974, 0.5525], ["P", "4e", 0.505, 0.5182, 0.804], ["O", "4e", 0.046, 0.7372, 0.5696], ["O", "4e", 0.1802, 0.0361, 0.262], ["O", "4e", 0.2187, 0.5646, 0.1421], ["O", "4e", 0.2436, 0.6874, 0.3672], ["O", "4e", 0.3515, 0.2363, 0.3358], ["O", "4e", 0.3877, 0.1108, 0.5631], ["O", "4e", 0.417, 0.5731, 0.6256]], "relaxed_in": "r²SCAN", "starting_structure": "a measured one from the Crystallography Open Database"}, "ground_state": {"method": "r²SCAN", "program": "our DFT code", "energy_above_hull_meV_per_atom": 0, "magnetic_order": "none"}, "notes_on_the_results": {"notes": ["The rest of the states lies in shells that aren't named, such as most elements' outer s, or in no orbital, as between the atoms. At the conduction-band bottom it is so large that the named shells are a poor description."]}, "run_times": {"this_property": ["Our DFT code, r²SCAN single point with density of states (40 atoms, 72 k-points, 480-point k-mesh for the density of states): 79 s on 16 vCPUs (AMD EPYC)."]}}